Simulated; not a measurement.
{"formula": "Y2O2Te", "space_group": "I4/mmm", "property": "point defect", "of": {"defect": "Te on O's site"}, "method": {"name": "r²SCAN supercell at one k-point, searched from several starting structures in PBEsol, corrected for its size, and set against HSE06's band edges", "program": "VASP 6.6.1, with our DFT code for the band edges and the permittivity, and pydefect 0.10.1 for the correction"}, "notes": ["Charges from +4 to −2 were calculated, in a supercell of 60 atoms whose images lie 11.1 Å apart. There, at one mean-value k-point, away from Γ, VASP relaxed 25 defect structures with PBEsol, and then, with r²SCAN, the best at each charge that the defect held. A relaxation stops, often at its first step in the second functional, once it is predicted to gain under 4 meV more in the first or 8 meV in the second, and that gain is counted. One that runs out of steps may have up to 50 meV left. The size correction (after Kumagai and Oba) uses a static permittivity of 14 to 28 by axis.", "The remaining notes are on the crystal's structure and ground state.", "The gap in r²SCAN is typically 20 to 30% too narrow, by our tests."], "caution": "Some of these results are doubtful; see the notes after them.", "structure": {"cell": {"a": 3.924, "c": 12.464}, "sites": [["Y", "4e", 0, 0, 0.3367], ["O", "4d", 0, 0.5, 0.25], ["Te", "2a", 0, 0, 0]], "relaxed_in": "r²SCAN", "starting_structure": "a calculated one from the Materials Project"}, "values": {"stable_charges": null, "transition_levels": null, "formation_energy_with_fermi_level_at_valence_band_top_eV": null, "formation_energy_with_fermi_level_in_mid_gap_eV": null}, "ground_state": {"method": "r²SCAN", "program": "our DFT code", "energy_above_hull_meV_per_atom": 0, "magnetic_order": "none"}, "notes_on_the_results": {"notes": ["The band edges are HSE06's, by our DFT code, 1.7 eV apart. Aligned by the mean electrostatic potential, HSE06's valence-band top lies 0.23 eV below r²SCAN's, and its conduction-band bottom 0.01 eV below r²SCAN's, whose gap is 1.43 eV with the supercell's settings. These values leave out spin–orbit coupling, which narrows the ground state's gap by 0.02 eV. Unless it is said below, a deep level stays put while those edges move, so its depth changes by that edge's shift.", "The defect's levels aren't settled, since the search for a trapped hole found only one that has at most a quarter of its orbital on any one atom, and whose depth this method can't give. Such a carrier can still be a small polaron that one atom shares with its neighbours. By r²SCAN or r²SCAN+rVV10, with the self-interaction taken out, most that we examined had over two thirds of their orbital on seven atoms.", "What follows is what came out all the same, and none of it is settled. As the Fermi level rises through the gap, the defect's charge goes from +4 to +2, then 0. (+4/+2) lies 0.00 eV above the valence-band top and 1.65 eV below the conduction-band bottom. It takes more than one electron at once (negative U), and there the charge +3 lies 0.21 eV higher. (+2/0) isn't settled: at a charge of +1, its electron might trap itself in so polar a crystal, and no distortion that would trap it was calculated. Whatever that state's energy, the charges +2 and 0 cross 1.07 eV above the valence-band top and 0.59 eV below the conduction-band bottom. The charge of 0 may not be stable at all, since the state at a charge of +1 may lie lower.", "At a charge of 0, it has 2 Te at 2.77 to 3.02 Å, 4 Y at 2.98 to 3.03 Å and 1 O at 3.28 Å, where O had 4 Y at 2.24 Å (of which 2 Y are now 4.49 to 4.81 Å away), and lies 3.1 Å off the site, and one Te atom has moved 1.2 Å away from the defect's site, and two Te have formed a bond of 3.21 Å. At a charge of +2, it has 2 Te at 2.79 to 2.96 Å, 4 Y at 2.97 to 3.08 Å and 1 O at 3.32 Å, where O had 4 Y at 2.24 Å (of which 2 Y are now 4.57 to 4.76 Å away), and lies 2.9 Å off the site, and one Te atom has moved 1.1 Å away from the defect's site, and two Te have formed a bond of 3.29 Å. At a charge of +4, it has 8 Y at 3.31 to 3.57 Å, 7 O at 3.48 to 3.80 Å and 4 Te at 3.63 to 4.02 Å, where O had 4 Y at 2.24 Å, 2 O at 2.77 Å and 2 Te at 3.68 Å (of which 2 Y are now 4.19 to 5.97 Å away), and lies 3.6 Å off the site, and 2 Te atoms have moved 2.9 to 3.8 Å off their sites, and two Te have formed a bond of 2.95 Å.", "Formation energy, not settled: 4.21 eV with the Fermi level in mid-gap (2.55 eV at the valence-band top and 4.69 eV at the conduction-band bottom), under the conditions of growth that favour the defect most, with chemical potentials, counted from the elements at 0 K, of 0.00 eV for Te and −3.89 eV for O, in equilibrium with solid Y₂Te₃ from the Materials Project. Under the conditions that favour it least, it costs 0.81 eV more.", "At a charge of +4 the defect can capture an electron from the conduction-band bottom, which frees 1.44 eV. Its luminescence isn't settled, since its level (+4/+3) turns on whether one of its orbitals moves with a band edge, which is in doubt, so these numbers are only for information. The atoms then rearrange, by 63.2 amu^½ Å in mass-weighted distance, and give 0.57 eV to phonons, so the emission peaks at 0.87 eV. Of that relaxation, 0.21 eV is the correction for the cell's size, mostly for the ions' polarisation beyond it. The motion and its forces are only those within the cell. An atom moves by 1.5 Å or more, so that distance is too long if a like site lies nearer. By the forces that set off that motion, the phonons' mean energy is 16 meV, and so the Huang–Rhys factor is 36. That makes the band 0.22 eV wide at half its height in the cold, and 0.41 eV at 300 K. The two states' parabolas cross 0.33 eV up, which is the classical barrier to capture without light. Any error in HSE06's gap passes into these energies. This capture is at the level (+4/+3), 0.21 eV above the valence-band top and 1.44 eV below the conduction-band bottom. That isn't among the levels above, since the state at a charge of +3 misses being stable by 0.21 eV where it comes nearest. In that state, with one unpaired electron and 70% of the atoms' spin on four Te, it has 2 Te at 2.88 to 2.93 Å, 4 Y at 2.96 to 3.09 Å and 1 O at 3.32 Å, where O had 4 Y at 2.24 Å (of which 2 Y are now 4.60 to 4.70 Å away), and lies 2.9 Å off the site, and 2 Te atoms have moved 0.8 to 1.0 Å away from the defect's site, and two Te have formed a bond of 3.20 Å.", "At a charge of +4 at least one starting structure didn't settle, or rearranged the whole cell, and is left out. That near the valence-band top, and at so high a charge, (+4/+2) may not lie in the gap at all, given the error of the correction for the cell's size.", "These further numbers aren't settled. A state at a charge of +1 isn't counted, since a carrier might trap itself more deeply. If it is counted, then by r²SCAN's own states, at +4, +3, +2, +1 and 0, (+2/+1) lies 0.68 eV above the valence-band top, and (+1/0) lies 0.20 eV below the conduction-band bottom. The formation energy in mid-gap is then 4.06 eV, under the conditions of growth that favour the defect most. At a charge of +1 the search for a trapped hole found one that is bound by 1.45 eV, but only 22% of it lies on its leading atom.", "No charge more positive than +4 was calculated, though it may reach one, so a level may be missing, and the formation energy too high. At a charge of 0, +2 and +4 it has moved so far that it is really an interstitial beside a vacancy. An electron that might trap itself beside it wasn't sought. Only the nearest neighbours are listed, so longer bonds may be left out."], "on_the_method": {"known_error": "This sort of defect wasn't checked systematically, but donors' levels deeper than 0.1 eV were 0.4 eV from measured ones on average, and anion vacancies' 0.6 eV; formation energies were 0.5 eV off for Schottky and Frenkel pairs, nearly all in halides, and a like calculation of neutral oxygen vacancies was 0.8 eV off."}}, "run_times": {"this_property": ["Our DFT code, r²SCAN single point (5 atoms, 100 k-points): 4 s on 4 vCPUs (AMD EPYC).", "Our DFT code, HSE06 single point with band energies (5 atoms, 147 k-points, bands at 4 k-points): 6.1 min on 16 vCPUs (AMD EPYC).", "Our DFT code, r²SCAN single point with band energies (5 atoms, 243 k-points, bands at 4 k-points): 5 s on 4 vCPUs (AMD EPYC).", "Our DFT code, r²SCAN DFPT Γ-point phonons, permittivity and Born charges with their ground state (5 atoms, 147 k-points, further k-points of its own for the field's response): 34 s on 4 vCPUs (AMD EPYC).", "pydefect, finite-size charge corrections, 34 runs: 2 to 8 s each on 4 vCPUs (AMD EPYC), summing to 1.9 min.", "Its runs, timed or not, include those on the perfect crystal, and any on an element, but not those behind its hull of competing phases."]}}